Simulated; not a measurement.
{"formula": "Sc2Rh3O8", "space_group": "C2/m", "property": "magnetic ground state among collinear orders", "method": {"name": "r²SCAN", "program": "dft", "known_error": "On oxides and halides that come out as metals without a U in our tests, it told rightly whether a magnet has a net moment or is an antiferromagnet in 25 of 44, and gave moments to 32 of 38 that have no magnetic order. Its competing phases and elements may have used any of our builds. Put on one zero, their energies agreed within 0.13 meV per atom in nine of ten, but about one magnetic run in fifty ended in another state."}, "notes": ["The moments are spins alone, and a site's is that within a sphere whose radius is about 0.4 of its atom's shortest bond.", "A label such as Rh1 counts that element's sites, in the structure's order.", "Without a U, r²SCAN can turn an insulating oxide or halide with moments into a metal.", "r²SCAN can give a metal moments that are too large, or that the real one lacks, and can choose the wrong order."], "caution": "Some of these results are doubtful; see the notes after them.", "structure": {"cell": {"a": 10.533, "b": 5.937, "c": 5.05, "beta": 109.85}, "sites": [["Sc", "4i", 0.2746, 0, 0.8426], ["Rh", "2a", 0, 0, 0], ["Rh", "4h", 0, 0.2593, 0.5], ["O", "4i", 0.1063, 0, 0.4199], ["O", "4i", 0.3892, 0, 0.5897], ["O", "8j", 0.1226, 0.2309, 0.9064]], "relaxed_in": "r²SCAN", "starting_structure": "a calculated one from the Alexandria database"}, "values": {"magnetic_order": "ferromagnetic", "kind_of_order_is_decided_in_this_method": true, "net_moment_μB_per_formula_unit": 0.99, "magnetisation_T": 0.078, "site_moments_μB": {"Rh1": 0.09, "Rh2": 0.23, "O1": 0.05, "O2": 0.09}, "spin_polarisation_at_fermi_level_percent": -77, "list_of_orders": [{"order": "parallel spins", "energy_meV_per_magnetic_atom": 0}, {"order": "spins opposed in all of the Rh2–Rh2 pairs at 5.27 Å", "energy_meV_per_magnetic_atom": 8.0}, {"order": "no moments", "energy_meV_per_magnetic_atom": 15.2}]}, "ground_state": {"method": "r²SCAN", "program": "dft", "energy_above_hull_meV_per_atom": 73}, "notes_on_the_results": {"notes": ["By their coarse meshes of k-points, the list's energies can be several meV off.", "The polarisation is averaged over about 0.1 eV, and is negative since it favours the minority spin.", "This is the lowest state found from 14 collinear starts. The list's distances and energies, per magnetic atom, are from rougher runs with fewer k-points, on the structure relaxed from parallel spins. With the full k-points, and relaxed only where that promised a gain, the best other state lies 7.3 meV per magnetic atom higher. The atoms that count as magnetic here are 2/3 of the Rh.", "The majority spin has a gap of 1.67 eV, with the Fermi level within 0.05 eV of its lower edge."]}}